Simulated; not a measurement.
{"material": "amorphous Al₅₉Ti₃₁Si₁₀ oxide", "family": "optical oxide films and glasses", "design": {"base": "Al", "second": "Ti", "second_percent": 31, "third": "Si", "third_percent": 10, "fourth": null, "fourth_percent": 0}, "nominal_atomic_percent": {"Al": 21.81, "O": 63.03, "Si": 3.7, "Ti": 11.46}, "method": "The learned potential PET-MAD-S 1.6 cooled 6 melts of about 101 atoms (starting temperature 3200 to 3600 K) at 70 to 78 K/ps, with its pressure corrected to DFT's, to 45% of their starting temperature, and then to 300 K in a few ps. r²SCAN+rVV10 then relaxed each glass's atoms and volume at 0 K. Springs kept the hot anions from pairing. So fast a quench leaves more disorder than a real glass has, and the composition may really crystallise or unmix. VASP then calculated the cells in r²SCAN+rVV10 at one k-point, without spin. A cell counts as relaxed if no force is over 0.15 eV/Å. A learned potential proposes how the ions follow a strain or a field, and directions in which it slides are pinned. That can leave one cell's modulus a fifth too high. The moduli are Voigt's averages, an upper bound. Neighbours are counted within 1.32 times the cation's usual distance to its three nearest anions, and their means are over the cations. The mean bond length averages each kind of bond's median. The formation energy is from the elements' crystals and molecules, whose runs had their own cutoff and k-meshes, with no correction. The electrons' responses are plain r²SCAN's. The spectrum is of independent electrons on a finer mesh, with the empty bands raised by HSE06's shift. Tauc's line is fitted where α is 30,000 to 200,000 per cm, and no gap is given where it ends well below the cells' lowest transitions. The index is at 633 nm, from ε∞ in a finite field, with that spectrum's dispersion.", "check_against_measurements": {"summary": "Against measurements on dense films and bulk glasses of oxides and oxynitrides, this method's mean error, and its root-mean-square error in a change, were: density 1% low and 5% (45 cases); Young's modulus 18% low and 21% (29 cases); index 1% high and 3% (34 cases); dielectric constant κ 3% low and 37% (76 cases); Tauc gap 13% low and 23% (31 cases, and 1 with no value). Over amorphous materials of all sorts, they were 1% high and 2% for 50 bond lengths, and 1% high and 13% for 53 coordination numbers. No formation energy or thermal conductivity was compared.", "properties": {"density": {"bar": "met", "least_change_taken_as_resolved": "12%"}, "Young's modulus": {"bar": "missed, with an error in a change of 21% (23% among films), against a bar of 11% and 64% for predicting no change", "least_change_taken_as_resolved": "26%"}, "refractive index": {"bar": "missed, with an error in a change of 4.1% among films, against a bar of 3.5% and 19% for predicting no change", "least_change_taken_as_resolved": "7%"}, "dielectric constant κ": {"bar": "missed, with an error in a change of 37% (45% among films), against a bar of 15% and 90% for predicting no change", "least_change_taken_as_resolved": "57%"}, "Tauc gap": {"bar": "missed, with an error in a change of 23%, against a bar of 9% and 39% for predicting no change", "least_change_taken_as_resolved": "26%"}, "mean bond length": {"bar": "missed, with an error in a change of 2.7% among films, against a bar of 2% and 22% for predicting no change", "least_change_taken_as_resolved": "4%"}, "mean coordination number": {"bar": "missed, with an error in a change of 13% (15% among films), against a bar of 10% and 69% for predicting no change", "least_change_taken_as_resolved": "17%"}}}, "density_g_per_cm3": {"mean": 3.303, "standard_error": 0.062, "cells": 6}, "youngs_modulus_gpa": {"mean": 132.711, "standard_error": 9.835, "cells": 6}, "refractive_index": {"mean": 1.871, "standard_error": 0.027, "cells": 4}, "static_dielectric_constant": {"mean": 11.665, "standard_error": 1.052, "cells": 4}, "tauc_gap_ev": {"mean": 4.284, "standard_error": 0.007, "cells": 4}, "mean_coordination": {"mean": 4.812, "standard_error": 0.084, "cells": 6}, "mean_bond_length_angstrom": {"mean": 1.84, "standard_error": 0.008, "cells": 6}, "formation_energy_ev_per_atom": {"mean": -3.203, "standard_error": 0.005, "cells": 6}, "reuss_lower_bound_on_youngs_modulus_gpa": 122.288, "neighbours": {"Al": {"O": {"number": 4.659, "median_distance_angstrom": 1.813}}, "O": {"Al": {"number": 1.61, "median_distance_angstrom": 1.813}, "Si": {"number": 0.243, "median_distance_angstrom": 1.634}, "Ti": {"number": 0.969, "median_distance_angstrom": 1.938}}, "Si": {"O": {"number": 4.043, "median_distance_angstrom": 1.634}}, "Ti": {"O": {"number": 5.362, "median_distance_angstrom": 1.938}}}, "spectrum": {"note": "Near and below the gap it includes the defect states that so fast a quench leaves.", "photon_energy_ev": [3.3, 3.8, 4.3, 4.8, 5.3, 5.8, 6.3, 6.8, 7.3], "epsilon_2": [0.0, 0.001, 0.056, 0.368, 1.283, 2.01, 2.526, 2.625, 2.621]}, "notes_on_the_results": {"remarks": ["HSE06's highest filled and lowest empty levels at Γ, which may be a defect's, lie 4.06, 4.33, 4.19, 3.70 eV apart in the cells. It puts the six levels on each side of the gap 1.28 eV further apart, on average, than r²SCAN does.", "Tauc's line is fitted to the cells' mean r²SCAN spectrum of independent electrons, raised by that much, where α is 30,000 to 200,000 cm⁻¹. α first reaches 10,000 cm⁻¹ at 4.45 eV and 100,000 cm⁻¹ at 5.10 eV.", "The cells' own indices are 1.893, 1.886, 1.790, 1.913, and those cells' mean density is 3.263 g/cm³."]}, "run_times": ["melt and quench on the learned potential PET-MAD-S 1.6 (with VASP's single points, to correct its pressure), 6 runs (100 to 103 atoms): 3,008 to 3,181 s each on 4 vCPUs (Intel Xeon).", "r²SCAN+rVV10 relaxation in VASP, 6 runs (100 to 103 atoms): 377 to 1,950 s each on 16 vCPUs (AMD EPYC, Intel Xeon).", "r²SCAN response to a field in VASP, 4 runs (100 to 103 atoms): 650 to 1,334 s each on 16 vCPUs (AMD EPYC, Intel Xeon).", "r²SCAN+rVV10 force constants in VASP, 4 runs (100 to 103 atoms): 459 to 745 s each on 16 vCPUs (AMD EPYC, Intel Xeon).", "r²SCAN+rVV10 elastic constants in VASP, 6 runs (100 to 103 atoms): 640 to 1,030 s each on 16 vCPUs (AMD EPYC, Intel Xeon).", "HSE06 levels in VASP, 4 runs (100 to 103 atoms): 133 to 236 s each on 16 vCPUs (AMD EPYC, Intel Xeon).", "r²SCAN optical spectrum in VASP, 4 runs (100 to 103 atoms): 321 to 636 s each on 16 vCPUs (Intel Xeon)."]}